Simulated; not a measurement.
{"formula": "MgHgSe2", "space_group": "Pmn2_1", "property": "refractive index and optical absorption", "method": {"name": "r²SCAN+rVV10 by independent particles, moved to HSE06's gap, without excitons, local fields, phonons or spin–orbit coupling", "program": "dft", "known_error": "In our tests on 54 crystals with direct gaps over 1.2 eV, it missed the refractive index measured below the gap by 3% on average, while Abbe numbers were about a quarter too high, and absorption near the edge was often only half the measured."}, "notes": ["If p, d or f levels of Hg form a band edge, spin–orbit coupling mixes them, which can shrink the spread between polarisations.", "The onsets share the error of HSE06's gap. In our tests on 150 semiconductors to which it gave 1 to 4 eV, HSE06 missed the measured gap by 0.3 eV on average, and was up to about 1 eV too narrow in ionic ones.", "The remaining notes are on the crystal's structure and ground state.", "Without spin–orbit coupling, a narrow gap in r²SCAN+rVV10 of a compound of Sb, Te, Hg or Tl can be too wide as well as too narrow."], "caution": "Some of these results are doubtful; see the notes after them.", "structure": {"cell": {"a": 4.28, "b": 8.49, "c": 6.04}, "sites": [["Mg", "2a", 0, 0.1226, 0], ["Hg", "2a", 0, 0.6329, 0.0058], ["Se", "2a", 0, 0.3696, 0.2439], ["Se", "2a", 0, 0.8865, 0.266]], "relaxed_in": "r²SCAN+rVV10", "starting_structure": "a calculated one from the Alexandria database"}, "values": {"refractive_index_at_long_wavelengths": 2.55, "electronic_permittivity": 6.51, "refractive_index_at_589_nm": 2.83, "refractive_index_at_589_nm_by_polarisation": {"along a": 2.88, "along b": 2.79, "along c": 2.81}, "birefringence_at_long_wavelengths": 0.06, "birefringence_at_589_nm": 0.086, "abbe_number": null, "onset_of_direct_absorption_at_1_per_μm_eV": 1.45, "onset_above_band_gap_eV": 0.13, "onset_of_direct_absorption_at_10_per_μm_eV": 2.37, "direct_absorption_at_589_nm_per_μm": 6.9, "efficiency_of_an_ideal_solar_cell_0.5_μm_thick_by_direct_absorption_percent": 29.2}, "ground_state": {"method": "r²SCAN+rVV10", "program": "dft", "energy_above_hull_meV_per_atom": 35, "magnetic_order": "none"}, "notes_on_the_results": {"notes": ["Every transition is moved up by 0.46 eV, which makes the least direct gap 1.36 eV, as in HSE06. The band gap in HSE06 is 1.32 eV, and without phonons nothing is absorbed between the two.", "The transition across r²SCAN+rVV10's least direct gap, at Γ, is allowed: its Kane energy 2|p|²/m is 2.67 eV, as a mean over polarisations (8.0 along a, 0.00 along b and 0.00 along c).", "Some polarisation reaches 1 per μm at 1.37 eV, and at 1.62 eV all of them do, a spread of 0.25 eV. By axis, it is first reached at 1.37 eV along a, 1.55 eV along b and 1.62 eV along c.", "Up to 8 eV, the mean ε₂, smoothed, has peaks of 6.0 at 4.2 eV and 7.7 at 6.4 eV.", "Light of 589 nm lies above the direct gap, so the index there is the real part of a complex one, which we haven't tested and which can change fast with the wavelength. The mean index doesn't rise from 656 nm to 486, where it is 2.82 and 2.79, so it has no Abbe number.", "Sunlight (AM1.5G) offers 35.4 mA/cm² above the band gap of 1.32 eV, of which a film 500 nm thick on a mirror, with no reflection at its front, absorbs 31.1. With only the radiative loss of a perfect absorber with that gap, a film's efficiency would be 29.2%.", "Spin–orbit coupling, which is left out, narrows the least direct gap by 0.07 eV, and may move the onsets by as much."]}, "run_times": {"this_property": ["HSE06 single point with band energies (8 atoms, 108 k-points, bands at 1 k-point): 29 s on 16 vCPUs (AMD EPYC).", "r²SCAN+rVV10 single point with independent-particle optics, 2 runs (8 atoms, 144 k-points): 40 s (1 k-point for the optics, 13 empty bands) and 6.2 min (40 empty bands) on 4 vCPUs.", "Together these used 35 vCPU-minutes."]}}